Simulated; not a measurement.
{"formula": "K6Na3GaSb4", "space_group": "P6_3/mmc", "property": "point defect", "of": {"defect": "Si on Ga's site"}, "method": {"name": "HSE06 supercell at one k-point, with the atoms held where r²SCAN+rVV10 left them after a search in PBEsol, and corrected for its size", "program": "VASP 6.6.1, with our DFT code for the band gap and the permittivities, and pydefect 0.10.1 for the correction"}, "notes": ["Charges from +1 to −1 were calculated, in a supercell of 56 atoms whose images lie 10.1 Å apart. There, at one mean-value k-point, away from Γ, VASP relaxed eleven defect structures with PBEsol, and then, with r²SCAN+rVV10, the best at each charge that the defect held. A relaxation stops, often at its first step in the second functional, once it is predicted to gain under 4 meV more in the first or 8 meV in the second, and that gain is counted. One that runs out of steps may have up to 50 meV left. The size correction (after Kumagai and Oba) uses a static permittivity of 9.8 to 12.2 by axis.", "Only the nearest neighbours are listed, so longer bonds may be left out.", "The remaining notes are on the crystal's structure and ground state.", "Without spin–orbit coupling, a narrow gap in r²SCAN+rVV10 of a compound of Sb, Te, Hg or Tl can be too wide as well as too narrow."], "caution": "Some of these results are doubtful; see the notes after them.", "structure": {"cell": {"a": 10.103, "c": 10.422}, "sites": [["K", "12k", 0.208, 0.416, 0.5384], ["Na", "6h", 0.1153, 0.2306, 0.25], ["Ga", "2c", "1/3", "2/3", 0.25], ["Sb", "2a", 0, 0, 0], ["Sb", "6h", 0.482, 0.964, 0.25]], "relaxed_in": "r²SCAN+rVV10", "starting_structure": "a calculated one from the Materials Project"}, "values": {"host_band_gap_eV": 1.38}, "ground_state": {"method": "r²SCAN+rVV10", "program": "our DFT code", "energy_above_hull_meV_per_atom": 0, "magnetic_order": "none"}, "notes_on_the_results": {"notes": ["VASP then ran HSE06 on two of the defect's structures and on the perfect cell, with the atoms held. Those are the states that were stable in r²SCAN or might become so, and the hybrid hasn't tested any other charge. The valence-band top is the perfect cell's highest level, moved by r²SCAN's step from its k-point to the true top, and the gap of 1.4 eV is HSE06's by our DFT code. These values leave out spin–orbit coupling, which narrows the ground state's gap by 0.07 eV.", "As the Fermi level rises through the gap, the defect's charge seems to go from +1 to −1. (+1/−1) isn't settled: at a charge of 0, the search for a trapped electron found only one that has at most a quarter of its orbital on any one atom, and whose depth this method can't give. Such a carrier can still be a small polaron that one atom shares with its neighbours. By r²SCAN or r²SCAN+rVV10, with the self-interaction taken out, most that we examined had over two thirds of their orbital on seven atoms. Whatever that state's energy, the charges +1 and −1 cross 1.15 eV above the valence-band top and 0.23 eV below the conduction-band bottom, so the donor level is at least that deep. The charge of −1 may not be stable at all, since the state at a charge of 0 may lie lower.", "Counting from the valence-band top, the study from r²SCAN+rVV10's energies, in the same gap, has (+1/−1) unsettled at 1.02 eV. Not all of that study's levels are settled.", "At a charge of +1, it has 3 Sb at 2.51 Å, where Ga had 3 Sb at 2.60 Å. At a charge of −1, it has 3 Sb at 2.69 Å and 3 K at 3.23 Å, where Ga had 3 Sb at 2.60 Å, and lies 0.7 Å off the site."], "on_the_method": {"known_error": "Twenty donors' levels were 0.13 eV from measured ones on average, but the eight deeper than 0.1 eV were 0.3 off and the worst 1.2."}}, "run_times": {"this_property": ["Our DFT code, r²SCAN single point (28 atoms, 3×3×3 k-mesh): 24 s on 4 vCPUs (AMD EPYC).", "Our DFT code, r²SCAN single point (28 atoms, 4×4×4 k-mesh): 7 s on 16 vCPUs (AMD EPYC).", "Our DFT code, r²SCAN single point with band energies, 3 runs (28 atoms, 3×3×3 k-mesh): from 12 s (bands at 6 k-points) to 18 s (bands at 18 k-points) on 16 vCPUs (AMD EPYC), summing to 45 s.", "Our DFT code, r²SCAN single point with band energies (28 atoms, 3×3×3 k-mesh, bands at 4 k-points): 36 s on 4 vCPUs (AMD EPYC).", "Our DFT code, HSE06 single point with band energies (28 atoms, 2×2×2 k-mesh, bands at 1 k-point): 2.2 min on 32 vCPUs (AMD EPYC).", "Our DFT code, r²SCAN DFPT Γ-point phonons, permittivity and Born charges with their ground state (28 atoms, 3×3×3 k-mesh, 4×4×4 k-mesh for the density and further k-points of its own for the field's response): 5.2 min on 16 vCPUs (AMD EPYC).", "pydefect, finite-size charge corrections, 17 runs: 2 to 5 s each on 4 vCPUs, summing to 41 s.", "Its runs, timed or not, include those on the perfect crystal, and the semilocal search for the defect's structures."]}}